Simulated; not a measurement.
{"formula": "Rb2TlTaSe4", "space_group": "I-42m", "property": "band gap", "method": {"name": "HSE06, without phonons or spin–orbit coupling, but for the values that name the coupling", "program": "dft", "known_error": "In our tests on 150 semiconductors to which it gave 1 to 4 eV, HSE06 missed the measured gap by 0.3 eV on average, and was up to about 1 eV too narrow in ionic ones."}, "notes": ["The change that spin–orbit coupling makes to the gap is from HSE06 made self-consistent with it.", "Coordinates of k are in the reciprocal axes of the conventional cell."], "values": {"band_gap_eV": 2.91, "gap_type": "indirect", "valence_top_at": "zone-boundary point k = (0.5, 0, 0.5)", "conduction_bottom_at": "zone-boundary point k = (1, 0, 0)", "least_direct_gap_eV": 3.08, "least_direct_gap_at": "zone-boundary point k = (1, 0, 0)", "band_gap_with_spin_orbit_eV": 2.89, "least_direct_gap_with_spin_orbit_eV": 3.0}, "structure": {"cell": {"a": 8.209, "c": 7.876}, "sites": [["Rb", "4c", 0, 0.5, 0], ["Tl", "2a", 0, 0, 0], ["Ta", "2b", 0, 0, 0.5], ["Se", "8i", 0.1653, 0.1653, 0.3156]], "relaxed_in": "r²SCAN+rVV10", "starting_structure": "a calculated one from the Open Quantum Materials Database"}, "ground_state": {"method": "r²SCAN+rVV10", "program": "dft", "energy_above_hull_meV_per_atom": 22, "band_gap_eV": 2.43, "band_gap_with_spin_orbit_eV": 2.4, "magnetic_order": "none"}, "run_times": {"this_property": ["HSE06 single point with band energies, 2 runs (8 atoms): 21 s (3×3×3 k-mesh, bands at 2 k-points) and 24 s (32 k-points, bands at 1 k-point) on 16 vCPUs (Intel Xeon).", "HSE06+SOC single point with band energies (8 atoms, 3×3×3 k-mesh, bands at 2 k-points): 2.7 min on 16 vCPUs (Intel Xeon).", "Together these used 55 vCPU-minutes."]}}